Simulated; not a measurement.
{"formula": "Zr3Pd4Bi2Sb2", "space_group": "I-42m", "property": "dielectric response", "method": {"name": "r²SCAN perturbation theory, at 0 K", "program": "dft", "known_error": "In our tests of r²SCAN on salts of Pb or Bi, without spin–orbit coupling, the static permittivity was typically 17% from the measured one and up to 68% (12 crystals), and the electronic permittivity was typically 26% too low where it was over 10 (6 crystals)."}, "notes": ["The indices and the reflectance, at normal incidence, hold well below the gap and above the vibrations, and the polarisability is by Clausius and Mossotti's relation. A single permittivity is a mean over directions, and the single index and the reflectance follow from the mean electronic permittivity. The principal indices are listed lowest first, and the birefringence is their spread.", "Tensors have x along a and y in the plane of a and b, and a Born tensor is that of the atom at its site's listed position, with a row for each direction of the field. An element's sites are numbered in the structure's order.", "The listed frequencies are harmonic, at Γ and transverse, with each degenerate set given once. Stability away from Γ wasn't calculated.", "The static permittivity is for a cell that keeps its shape, so it leaves out any part from a piezoelectric strain."], "caution": "Some of these results are doubtful; see the notes after them.", "structure": {"cell": {"a": 6.44, "c": 12.498}, "sites": [["Zr", "2a", 0, 0, 0], ["Zr", "4d", 0, 0.5, 0.25], ["Pd", "8i", 0.2362, 0.2362, 0.1255], ["Bi", "4e", 0, 0, 0.2669], ["Sb", "4c", 0, 0.5, 0]], "relaxed_in": "r²SCAN", "starting_structure": "a calculated one from the Open Quantum Materials Database"}, "values": {"static_permittivity": 21.8, "electronic_permittivity": 18.8, "ionic_permittivity": 3.03, "refractive_index": 4.34, "principal_refractive_indices": [4.245, 4.382, 4.382], "birefringence": 0.137, "reflectance_below_the_gap": 0.391, "electronic_polarisability_Å3_per_formula_unit": 52.9, "static_permittivity_tensor": [[22.3, 0, 0], [0, 22.3, 0], [0, 0, 20.9]], "electronic_permittivity_tensor": [[19.2, 0, 0], [0, 19.2, 0], [0, 0, 18.0]], "born_charges_e": [{"site": "Zr1", "mean": 2.92, "tensor": [[3.32, 0, 0], [0, 3.32, 0], [0, 0, 2.14]]}, {"site": "Zr2", "mean": 2.64, "tensor": [[2.54, 0.39, 0], [-0.39, 2.54, 0], [0, 0, 2.85]]}, {"site": "Pd", "mean": -2.67, "tensor": [[-2.67, 0.21, 0.11], [0.21, -2.67, 0.11], [-0.42, -0.42, -2.67]]}, {"site": "Bi", "mean": 0.95, "tensor": [[0.75, 0.1, 0], [0.1, 0.75, 0], [0, 0, 1.35]]}, {"site": "Sb", "mean": 0.29, "tensor": [[0.93, 0, 0], [0, -0.14, 0], [0, 0, 0.07]]}], "infrared_active_frequencies_cm-1": [83, 92, 100, 106, 130, 138, 145, 163, 164, 190, 191, 194, 204, 208], "permittivity_that_each_adds": [0.0, 0.04, 0.0, 0.21, 0.08, 0.01, 0.04, 0.05, 0.2, 0.93, 0.62, 0.34, 0.11, 0.41], "other_optical_frequencies_cm-1": [76, 107, 126, 153, 175, 180, 180], "highest_polar_longitudinal_frequency_cm-1": 213}, "ground_state": {"method": "r²SCAN", "program": "dft", "energy_above_hull_meV_per_atom": 10, "magnetic_order": "none"}, "notes_on_the_results": {"notes": ["The k-mesh may be coarse for the vibrations. It wasn't refined further, since a small error in their forces would change the static permittivity by under 4%.", "The least direct gap is only 1.13 eV in r²SCAN, whose gaps are usually too narrow, and spin–orbit coupling is left out, so the electronic permittivity and the figures that follow from it may be far off.", "Of the 3.03 that the ions add to the mean permittivity, 0.93 comes from the vibration at 190 cm⁻¹ (kinetic energy 54% Zr and 35% Pd), 0.62 from that at 191 cm⁻¹ (64% Zr, 19% Sb and 16% Pd) and 0.41 from that at 208 cm⁻¹ (52% Zr, 32% Pd and 12% Sb). The lowest vibration that adds 0.1 or more is at 106 cm⁻¹ (46% Sb, 31% Pd, 12% Bi and 11% Zr), and adds 0.21. The polar vibrations' mean frequency, weighted by what each adds and taken over inverse squares, is 174 cm⁻¹.", "The lowest optical vibration's kinetic energy is 84% Bi and 16% Pd, and the highest one's 52% Zr, 32% Pd and 12% Sb.", "The remaining notes are on the crystal's structure and ground state.", "Without spin–orbit coupling, a narrow gap in r²SCAN of a compound of Sb, Te, Hg or Tl can be too wide as well as too narrow."]}, "run_times": {"this_property": ["r²SCAN DFPT Γ-point phonons, permittivity and Born charges with their ground state (11 atoms, 5×5×5 k-mesh, further k-points of its own for the field's response): 62 s on 16 vCPUs (AMD EPYC)."]}}